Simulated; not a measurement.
{"formula": "SrVSi2O6", "space_group": "C2/c", "property": "effective masses", "method": {"name": "r²SCAN+U without spin–orbit coupling or phonons, as the bare bands' conductivity masses, averaged over each edge's carriers at 300 K", "program": "The DFT code and BoltzTraP2 26.3.1"}, "notes": ["A carrier's mass is the harmonic mean over directions.", "The distance to the next band is the least at one k-point, among the states within 0.1 eV of the edge.", "The moments are held in their order, which a real crystal may have lost at 300 K. Another order, even of nearly the same energy, can halve or double a heavy mass.", "Values are capped at 50 mₑ. A heavier mass is only rough, and the interpolation's noise can make it far too light.", "These masses can depend strongly on the U, and with the same U two codes differed by a quarter in one of our tests. Real carriers in such a crystal may hop as small polarons, which are left out.", "Coordinates of k are in the reciprocal axes of the conventional cell.", "The remaining notes are on the crystal's structure and ground state.", "In our tests on oxides, the gap in r²SCAN with a U missed measured ones by 0.5 eV on average, and was about as often too wide as too narrow.", "r²SCAN+U can choose the wrong magnetic order, or give one to a crystal that really has none."], "caution": "Some of these results are doubtful; see the notes after them.", "values": {"electron_mass_mₑ": 0.45, "electron_masses_by_direction_mₑ": {"at 19° from [10−1]": 0.42, "along b": 0.46, "at 16° from [101]": 0.47}, "electron_density_of_states_mass_mₑ": 0.44, "effective_density_of_conduction_states_at_300_K_per_cm3": 7.4e+18, "conduction_bottom_at": "Γ", "distance_to_the_next_conduction_band_of_its_spin_eV": 1.07, "hole_mass_mₑ": 41, "hole_masses_by_direction_mₑ": {"at 4° from a": 29, "along b": 34, "at 4° from the normal to the ab plane": "over 50"}, "hole_density_of_states_mass_mₑ": 22, "effective_density_of_valence_states_at_300_K_per_cm3": 2.5e+21, "valence_top_at": "zone-boundary point k = (0, 0, 0.5)", "distance_to_the_next_valence_band_of_its_spin_eV": 0.0}, "structure": {"cell": {"a": 9.975, "b": 9.307, "c": 5.26, "beta": 103.8}, "sites": [["Sr", "4e", 0, 0.1969, 0.25], ["V", "4e", 0, 0.592, 0.25], ["Si", "8f", 0.2149, 0.0908, 0.782], ["O", "8f", 0.1196, 0.4176, 0.1471], ["O", "8f", 0.1437, 0.2424, 0.7042], ["O", "8f", 0.1536, 0.0156, 0.0197]], "relaxed_in": "r²SCAN+U (U = 1 eV on V)", "starting_structure": "a guess, made by putting other elements into another crystal's structure, and relaxing or resizing it with learned potentials"}, "ground_state": {"method": "r²SCAN+U", "program": "dft", "energy_above_hull_meV_per_atom": 0, "magnetic_order": "antiferromagnetic"}, "notes_on_the_results": {"notes": ["The valence band comes within 0.02 eV of its top at Γ too.", "Holes, whose edge lies at the zone-boundary point k = (0, 0, 0.5): 29.1 mₑ at 4° from a, 34.2 along b and 100 at 4° from the normal to the ab plane, with a harmonic mean of 40.7. Their band comes within 0.02 eV of that edge at Γ, where the gap counts as direct. Their density-of-states mass, with all bands and valleys, is 21.7 mₑ. At the edge's own wavevector, the next band of its spin lies 0.16 eV lower. Among the states within 0.1 eV of the edge, that vertical distance falls to zero."], "on_the_method": {"known_error": "We have no test on magnets or on bands as narrow as its holes', whose masses depend strongly on the functional and the U, and whose real carriers often hop as small polarons."}}, "run_times": {"this_property": ["r²SCAN+U single point with band energies, 5 runs (20 atoms, 180 k-points, spin-polarised): from 44 s (bands at 76 k-points) to 2.0 min (bands at 320 k-points) on 16 vCPUs (AMD EPYC), summing to 5.6 min.", "BoltzTraP2, band interpolation and Boltzmann transport (20 atoms, 8 bands, 258 irreducible k-points): 8 s on 4 vCPUs (AMD EPYC).", "Together these used 91 vCPU-minutes."]}}